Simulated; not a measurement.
{"formula": "NaBiMnCl6", "space_group": "P-31c", "property": "magnetic ordering temperature, exchange couplings and magnons", "method": {"name": "r²SCAN+U+rVV10 (U = 1.7 eV on Mn) fit to collinear orders' energies, with a classical Monte Carlo", "program": "The DFT code and UppASD 6.0.2", "known_error": "On oxides and fluorides with a U it was mostly too low, and came within a quarter of the measured ordering temperature for 7 of 9 in our first test but only 1 of 11 in a second, where it gave 0.1 to 2 times the measured one, and it was far too high for a ferromagnetic iodide."}, "notes": ["These values belong to the calculated collinear order, which may well not be the real one, and another order would have others.", "The couplings are from the energies of collinear orders, with the relaxed crystal held. 9 runs were made, in cells of up to 36 atoms. The k-meshes have 12 to 32 points.", "The magnons are from linear spin-wave theory without anisotropy.", "The Curie–Weiss temperature is much rougher than an ordering temperature, and can have the wrong sign where couplings compete.", "A coupling's neighbours are the number of such pairs that an atom of its first site has, on average.", "With the same couplings, quantum spins S would have mean-field and Curie–Weiss temperatures (S + 1)/S times as large as these classical ones.", "With a U the couplings and magnons may still be too strong. Classical spins order too low, which can hide that in the temperature.", "The values leave out spin–orbit coupling.", "The remaining notes are on the crystal's structure and ground state.", "In our tests on five chlorides and bromides, the gap in r²SCAN with a U was up to 1.5 eV too narrow.", "With spin–orbit coupling a gap in r²SCAN+U+rVV10 is usually too narrow, so it needn't be nearer the real one than the gap without.", "r²SCAN+U+rVV10 can choose the wrong magnetic order, or give one to a crystal that really has none."], "caution": "The crystal's structure or ground state is in some doubt; see the notes after the results.", "structure": {"cell": {"a": 6.705, "c": 12.001}, "sites": [["Na", "2b", 0, 0, 0], ["Bi", "2c", "1/3", "2/3", 0.25], ["Mn", "2d", "2/3", "1/3", 0.25], ["Cl", "12i", 0.0203, 0.3602, 0.6277]], "relaxed_in": "r²SCAN+U+rVV10 (U = 1.7 eV on Mn)", "starting_structure": "a calculated one from the Alexandria database"}, "values": {"neel_temperature_K": 0.82, "mean_field_temperature_K": 1.2, "curie_weiss_temperature_K": -1.3, "model_keeps_the_order": true, "magnon_bandwidth_meV": 0.13, "fastest_magnon_speed_km_per_s": 0.12, "slowest_magnon_speed_km_per_s": 0.05, "mean_spins_with_what_they_induce_μB": {"Mn": 5.0}, "chief_couplings": [{"pair": "Mn–Mn", "distance_Å": 6.71, "neighbours": 6, "spins": "parallel", "J_meV": 0.0}, {"pair": "Mn–Mn", "distance_Å": 7.14, "neighbours": 6, "spins": "opposed", "J_meV": -0.05}]}, "ground_state": {"method": "r²SCAN+U+rVV10", "program": "dft", "energy_above_hull_meV_per_atom": 0, "magnetic_order": "antiferromagnetic", "kind_of_order_is_decided_in_this_method": false}, "notes_on_the_results": {"notes": ["They are fitted to E = −Σ J e·e over pairs of unit vectors, so a positive J favours parallel spins. There are 2 couplings, out to 7.1 Å, which take in those of longer bonds. The fit misses the energies by 0.00 meV per spin, where those energies span 0.32 meV per spin.", "All of one atom's couplings add up to: Mn +0.30 meV. In such a sum each counts as positive where it favours this order. In the model, parallel spins lie 0.32 meV per spin above this order, with the structure held.", "In the model this order is stable against every small turn, so no spiral, canting or other order lies lower.", "The remaining notes are on the crystal's structure and ground state.", "The magnetic order is undecided, since the lowest states are too close to rank with confidence.", "The gap depends on the order: in r²SCAN+U+rVV10 and on the same k-points, another state, with a net moment of 5.0 μB per formula unit, has a gap that is 0.06 eV narrower."]}, "run_times": {"this_property": ["r²SCAN+U+rVV10 single point, 2 runs (18 atoms, 32 k-points, spin-polarised): 24 to 29 s each on 4 vCPUs (Intel Xeon).", "r²SCAN+U+rVV10 single point, 7 runs (36 atoms, spin-polarised): from 16 s (16 k-points) to 37 s (12 k-points) on 16 vCPUs (Intel Xeon), summing to 2.8 min.", "UppASD, classical Heisenberg Monte Carlo temperature scan with the model's ground state and spin waves (2 spins and 12 couplings per cell, supercells of some thousands of spins): 16 s on 16 vCPUs (Intel Xeon).", "Together these used 52 vCPU-minutes."]}}